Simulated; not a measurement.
{"material": "AlAs₀.₅P₀.₅/Hg₀.₁₈₇₅Mg₀.₈₁₂₅S₀.₇₅Se₀.₂₅ on Ge(110)", "family": "junctions between semiconductors of different families", "design": {"substrate": "Ge", "face": "110", "first": "AlAs0.5P0.5", "second": "Hg0.1875Mg0.8125S0.75Se0.25"}, "junction": "AlAs₀.₅P₀.₅/Hg₀.₁₈₇₅Mg₀.₈₁₂₅S₀.₇₅Se₀.₂₅ on Ge(110)", "substrate": "Ge", "face": "110", "method": "VASP. Each layer is strained to the substrate's lattice and relaxed in r²SCAN+rVV10. Its band edges are HSE06's, plus the shift that spin–orbit coupling gives the valence edge in r²SCAN. A superlattice of the two, relaxed in r²SCAN, lines them up. An alloy's conduction edge is the centre of its lowest unfolded valley. Its valence edge comes from the centre of its cell's three top levels, split again by the standard three-band formula, with its parents' calculated splitting under this strain and the cell's own strength of spin–orbit coupling.", "check_against_measurements": {"summary": "Against 14 measured junctions between families, the barrier for holes missed by 0.38 eV on average and by up to 0.75. Ten have germanium or its tin alloy as one side, six of them from one laboratory, and all ten steps came out too large in size. Only two join a III–V to a II–VI, and both came out about 0.2 eV too small. The other two, with silicon and copper chloride, came out 0.6 eV too small, and silicon-rich layers were left out of these rules after that was seen. Ten were measured on (001), where the offset depends on the interface's make-up, and all were calculated on (110). Barriers for electrons missed by 0.34 on average, their changes were no better than predicting none, and the gaps weren't scored.", "properties": {"barrier for holes": {"bar": "missed, with values 0.38 eV off on average against a bar of 0.34, though its error in a change is 0.17 where predicting no change has 0.49", "least_change_taken_as_resolved": "0.65 eV"}}, "failed": {"barrier for electrons": "an error in a change of 0.34 eV, against a bar of 0.17 and 0.33 for predicting no change"}}, "limits": "The atoms are at rest and the interfaces abrupt. Each layer is taken as coherent and uniform, whether or not it could be grown so. This method's gaps are mostly too small, by up to about 0.3 eV in cubic III–V compounds, 0.5 in cubic II–VI ones and 0.9 in ZnO, so it can close a narrow gap that is really open. Real interfaces between families mix and dope each other, which is left out. Against the centre of the top levels in cells of 256 atoms, in r²SCAN without spin–orbit coupling, an alloy's valence edge was mostly within 0.04 eV, but up to 0.12 too low in alloys of very unlike anions, whose highest, partly localised level lay up to 0.18 above it. The small cell also mixes the valleys, so the conduction edge can lie 0.3 eV above the cell's lowest level, and is then uncertain by about 0.1.", "definition": "A barrier is the step in energy that a carrier meets in passing from the first layer into the second, as the mean of the superlattice's two interfaces. For electrons it is the second layer's conduction edge less the first's, and for holes the first layer's valence edge less the second's.", "barriers_eV": {"HSE06": {"electrons": -0.376, "holes": 1.252}, "HSE06 with spin–orbit coupling": {"electrons": -0.376, "holes": 1.255}}, "alignment_as_calculated": "of type II, with electrons in the second layer and holes in the first, whose edges lie 1.62 eV apart, though its smaller barrier is near enough to zero for the method's error to change the type", "first_layer": {"material": "AlAs0.5P0.5", "cell": "one special quasirandom structure of 32 atoms", "unstrained_a_by_Vegards_law_A": 5.564, "mean_strain_in_plane_percent": 1.55, "strain_along_growth_axis_percent": -0.89, "mean_tensile_stress_in_plane_GPa": 2.7, "mean_bond_lengths_A": {"Al–As": 2.461, "Al–P": 2.395}, "band_gap_eV": {"HSE06": 2.03, "HSE06 with spin–orbit coupling": 2.0}, "HSE06_valleys_above_conduction_edge_eV": {"X": [0.0, 0.0, 0.02], "Δ": [0.15, 0.15, 0.17], "L": [0.87, 0.87, 1.07, 1.07], "Γ": [1.11]}, "splitting_of_top_two_valence_bands_from_its_parents_under_this_strain_eV": 0.145, "small_cells_own_highest_level_above_the_valence_edge_eV": 0.02, "structure_before_relaxing": {"cell_A": [[7.99, 0.0, 0.0], [0.0, 11.3, 0.0], [0.0, 0.0, 7.797]], "symbols": ["Al", "As", "Al", "As", "Al", "As", "Al", "As", "Al", "P", "Al", "As", "Al", "As", "Al", "P", "Al", "P", "Al", "As", "Al", "As", "Al", "P", "Al", "P", "Al", "P", "Al", "P", "Al", "P"], "positions_A": [[0.0, 0.0, 0.975], [0.0, 1.412, 2.924], [1.998, 2.825, 2.924], [1.998, 4.238, 0.975], [0.0, 0.0, 4.873], [0.0, 1.412, 6.822], [1.998, 2.825, 6.822], [1.998, 4.238, 4.873], [0.0, 5.65, 0.975], [0.0, 7.062, 2.924], [1.998, 8.475, 2.924], [1.998, 9.888, 0.975], [0.0, 5.65, 4.873], [0.0, 7.062, 6.822], [1.998, 8.475, 6.822], [1.998, 9.888, 4.873], [3.995, 0.0, 0.975], [3.995, 1.412, 2.924], [5.993, 2.825, 2.924], [5.993, 4.238, 0.975], [3.995, 0.0, 4.873], [3.995, 1.412, 6.822], [5.993, 2.825, 6.822], [5.993, 4.238, 4.873], [3.995, 5.65, 0.975], [3.995, 7.062, 2.924], [5.993, 8.475, 2.924], [5.993, 9.888, 0.975], [3.995, 5.65, 4.873], [3.995, 7.062, 6.822], [5.993, 8.475, 6.822], [5.993, 9.888, 4.873]]}, "structure_after_relaxing": {"cell_A": [[7.99, 0.0, 0.0], [0.0, 11.3, 0.0], [0.0, 0.0, 7.798]], "symbols": ["Al", "As", "Al", "As", "Al", "As", "Al", "As", "Al", "P", "Al", "As", "Al", "As", "Al", "P", "Al", "P", "Al", "As", "Al", "As", "Al", "P", "Al", "P", "Al", "P", "Al", "P", "Al", "P"], "positions_A": [[-0.051, -0.057, 0.977], [-0.014, 1.4, 2.939], [2.048, 2.77, 2.927], [2.013, 4.271, 0.991], [-0.002, -0.102, 4.871], [-0.016, 1.398, 6.808], [1.999, 2.815, 6.822], [2.011, 4.272, 4.859], [-0.002, 5.689, 1.024], [-0.015, 7.096, 2.94], [2.0, 8.423, 2.97], [2.011, 9.875, 0.988], [-0.049, 5.645, 4.827], [-0.013, 7.096, 6.81], [2.047, 8.466, 6.776], [2.013, 9.872, 4.858], [4.044, -0.013, 1.022], [4.011, 1.395, 2.94], [5.944, 2.816, 2.971], [5.978, 4.27, 0.989], [3.998, -0.058, 4.829], [4.01, 1.398, 6.81], [5.99, 2.862, 6.775], [5.977, 4.271, 4.858], [3.998, 5.734, 0.977], [4.009, 7.096, 2.939], [5.989, 8.466, 2.928], [5.977, 9.87, 0.99], [4.042, 5.689, 4.871], [4.011, 7.095, 6.808], [5.945, 8.509, 6.821], [5.979, 9.872, 4.86]]}}, "second_layer": {"material": "Hg0.1875Mg0.8125S0.75Se0.25", "cell": "one special quasirandom structure of 32 atoms", "unstrained_a_by_Vegards_law_A": 5.766, "mean_strain_in_plane_percent": -2.01, "strain_along_growth_axis_percent": 1.95, "mean_tensile_stress_in_plane_GPa": -1.7, "mean_bond_lengths_A": {"Hg–S": 2.554, "Hg–Se": 2.63, "Mg–S": 2.437, "Mg–Se": 2.533}, "band_gap_eV": {"HSE06": 2.906, "HSE06 with spin–orbit coupling": 2.879}, "HSE06_valleys_above_conduction_edge_eV": {"Γ": [0.0], "X": [1.27, 1.27, 1.2], "Δ": [1.43, 1.45, 1.36], "L": [1.98, 1.97, 1.88, 1.87]}, "splitting_of_top_two_valence_bands_from_its_parents_under_this_strain_eV": 0.096, "small_cells_own_highest_level_above_the_valence_edge_eV": 0.018, "structure_before_relaxing": {"cell_A": [[7.99, 0.0, 0.0], [0.0, 11.3, 0.0], [0.0, 0.0, 8.254]], "symbols": ["Mg", "S", "Hg", "S", "Mg", "Se", "Hg", "Se", "Mg", "S", "Hg", "S", "Mg", "Se", "Mg", "S", "Mg", "S", "Mg", "S", "Mg", "S", "Mg", "S", "Mg", "S", "Mg", "S", "Mg", "Se", "Mg", "S"], "positions_A": [[0.0, 0.0, 1.032], [0.0, 1.412, 3.095], [1.998, 2.825, 3.095], [1.998, 4.238, 1.032], [0.0, 0.0, 5.159], [0.0, 1.412, 7.223], [1.998, 2.825, 7.223], [1.998, 4.238, 5.159], [0.0, 5.65, 1.032], [0.0, 7.062, 3.095], [1.998, 8.475, 3.095], [1.998, 9.888, 1.032], [0.0, 5.65, 5.159], [0.0, 7.062, 7.223], [1.998, 8.475, 7.223], [1.998, 9.888, 5.159], [3.995, 0.0, 1.032], [3.995, 1.412, 3.095], [5.993, 2.825, 3.095], [5.993, 4.238, 1.032], [3.995, 0.0, 5.159], [3.995, 1.412, 7.223], [5.993, 2.825, 7.223], [5.993, 4.238, 5.159], [3.995, 5.65, 1.032], [3.995, 7.062, 3.095], [5.993, 8.475, 3.095], [5.993, 9.888, 1.032], [3.995, 5.65, 5.159], [3.995, 7.062, 7.223], [5.993, 8.475, 7.223], [5.993, 9.888, 5.159]]}, "structure_after_relaxing": {"cell_A": [[7.99, 0.0, 0.0], [0.0, 11.3, 0.0], [0.0, 0.0, 8.314]], "symbols": ["Mg", "S", "Hg", "S", "Mg", "Se", "Hg", "Se", "Mg", "S", "Hg", "S", "Mg", "Se", "Mg", "S", "Mg", "S", "Mg", "S", "Mg", "S", "Mg", "S", "Mg", "S", "Mg", "S", "Mg", "Se", "Mg", "S"], "positions_A": [[-0.024, -0.043, 1.101], [-0.096, 1.306, 3.11], [2.005, 2.736, 3.066], [2.003, 4.336, 1.083], [-0.005, -0.031, 5.133], [-0.094, 1.32, 7.281], [2.047, 2.843, 7.336], [2.002, 4.324, 5.16], [-0.054, 5.628, 1.097], [-0.106, 7.025, 3.102], [1.999, 8.483, 3.114], [2.011, 9.943, 0.994], [-0.112, 5.692, 5.138], [-0.02, 7.052, 7.288], [1.996, 8.581, 7.275], [2.018, 9.938, 5.238], [4.021, 0.019, 1.038], [4.094, 1.294, 3.112], [5.99, 2.82, 3.118], [5.98, 4.17, 1.069], [4.022, 0.024, 5.197], [4.095, 1.32, 7.28], [5.932, 2.912, 7.275], [5.982, 4.171, 5.167], [4.044, 5.645, 1.098], [4.096, 7.025, 3.103], [5.984, 8.548, 3.112], [5.977, 9.867, 1.063], [4.104, 5.704, 5.136], [4.012, 7.056, 7.287], [5.993, 8.622, 7.277], [5.987, 9.87, 5.17]]}}, "superlattice_before_relaxing": {"cell_A": [[7.99, 0.0, 0.0], [0.0, 11.3, 0.0], [0.0, 0.0, 32.224]], "symbols": ["Al", "As", "Al", "As", "Al", "As", "Al", "As", "Al", "P", "Al", "As", "Al", "As", "Al", "P", "Al", "P", "Al", "As", "Al", "As", "Al", "P", "Al", "P", "Al", "P", "Al", "P", "Al", "P", "Al", "As", "Al", "As", "Al", "As", "Al", "As", "Al", "P", "Al", "As", "Al", "As", "Al", "P", "Al", "P", "Al", "As", "Al", "As", "Al", "P", "Al", "P", "Al", "P", "Al", "P", "Al", "P", "Mg", "S", "Hg", "S", "Mg", "Se", "Hg", "Se", "Mg", "S", "Hg", "S", "Mg", "Se", "Mg", "S", "Mg", "S", "Mg", "S", "Mg", "S", "Mg", "S", "Mg", "S", "Mg", "S", "Mg", "Se", "Mg", "S", "Mg", "S", "Hg", "S", "Mg", "Se", "Hg", "Se", "Mg", "S", "Hg", "S", "Mg", "Se", "Mg", "S", "Mg", "S", "Mg", "S", "Mg", "S", "Mg", "S", "Mg", "S", "Mg", "S", "Mg", "Se", "Mg", "S"], "positions_A": [[7.94, 11.243, 0.977], [7.976, 1.4, 2.939], [2.048, 2.77, 2.927], [2.013, 4.271, 0.991], [7.989, 11.198, 4.871], [7.974, 1.398, 6.808], [1.999, 2.815, 6.822], [2.011, 4.272, 4.859], [7.989, 5.689, 1.024], [7.976, 7.096, 2.94], [2.0, 8.423, 2.97], [2.011, 9.875, 0.988], [7.942, 5.645, 4.827], [7.977, 7.096, 6.81], [2.047, 8.466, 6.776], [2.013, 9.872, 4.858], [4.044, 11.287, 1.022], [4.011, 1.395, 2.94], [5.944, 2.816, 2.971], [5.978, 4.27, 0.989], [3.998, 11.242, 4.829], [4.01, 1.398, 6.81], [5.99, 2.862, 6.775], [5.977, 4.271, 4.858], [3.998, 5.734, 0.977], [4.009, 7.096, 2.939], [5.989, 8.466, 2.928], [5.977, 9.87, 0.99], [4.042, 5.689, 4.871], [4.011, 7.095, 6.808], [5.945, 8.509, 6.821], [5.979, 9.872, 4.86], [7.94, 11.243, 8.776], [7.976, 1.4, 10.737], [2.048, 2.77, 10.726], [2.013, 4.271, 8.789], [7.989, 11.198, 12.669], [7.974, 1.398, 14.607], [1.999, 2.815, 14.621], [2.011, 4.272, 12.658], [7.989, 5.689, 8.823], [7.976, 7.096, 10.739], [2.0, 8.423, 10.769], [2.011, 9.875, 8.787], [7.942, 5.645, 12.625], [7.977, 7.096, 14.608], [2.047, 8.466, 14.574], [2.013, 9.872, 12.657], [4.044, 11.287, 8.821], [4.011, 1.395, 10.739], [5.944, 2.816, 10.77], [5.978, 4.27, 8.787], [3.998, 11.242, 12.627], [4.01, 1.398, 14.608], [5.99, 2.862, 14.573], [5.977, 4.271, 12.656], [3.998, 5.734, 8.775], [4.009, 7.096, 10.737], [5.989, 8.466, 10.727], [5.977, 9.87, 8.788], [4.042, 5.689, 12.669], [4.011, 7.095, 14.607], [5.945, 8.509, 14.62], [5.979, 9.872, 12.659], [7.966, 11.257, 16.698], [7.894, 1.306, 18.707], [2.005, 2.736, 18.663], [2.003, 4.336, 16.68], [7.986, 11.269, 20.73], [7.896, 1.32, 22.878], [2.047, 2.843, 22.933], [2.002, 4.324, 20.757], [7.937, 5.628, 16.694], [7.884, 7.025, 18.699], [1.999, 8.483, 18.711], [2.011, 9.943, 16.591], [7.878, 5.692, 20.735], [7.97, 7.052, 22.885], [1.996, 8.581, 22.872], [2.018, 9.938, 20.835], [4.021, 0.019, 16.635], [4.094, 1.294, 18.709], [5.99, 2.82, 18.715], [5.98, 4.17, 16.666], [4.022, 0.024, 20.794], [4.095, 1.32, 22.877], [5.932, 2.912, 22.872], [5.982, 4.171, 20.764], [4.044, 5.645, 16.695], [4.096, 7.025, 18.7], [5.984, 8.548, 18.709], [5.977, 9.867, 16.66], [4.104, 5.704, 20.733], [4.012, 7.056, 22.884], [5.993, 8.622, 22.874], [5.987, 9.87, 20.767], [7.966, 11.257, 25.011], [7.894, 1.306, 27.021], [2.005, 2.736, 26.977], [2.003, 4.336, 24.994], [7.986, 11.269, 29.044], [7.896, 1.32, 31.191], [2.047, 2.843, 31.247], [2.002, 4.324, 29.071], [7.937, 5.628, 25.007], [7.884, 7.025, 27.012], [1.999, 8.483, 27.025], [2.011, 9.943, 24.905], [7.878, 5.692, 29.049], [7.97, 7.052, 31.199], [1.996, 8.581, 31.185], [2.018, 9.938, 29.149], [4.021, 0.019, 24.948], [4.094, 1.294, 27.022], [5.99, 2.82, 27.029], [5.98, 4.17, 24.98], [4.022, 0.024, 29.107], [4.095, 1.32, 31.19], [5.932, 2.912, 31.186], [5.982, 4.171, 29.078], [4.044, 5.645, 25.009], [4.096, 7.025, 27.013], [5.984, 8.548, 27.023], [5.977, 9.867, 24.973], [4.104, 5.704, 29.047], [4.012, 7.056, 31.198], [5.993, 8.622, 31.187], [5.987, 9.87, 29.081]]}, "superlattice_after_relaxing": {"cell_A": [[7.99, 0.0, 0.0], [0.0, 11.3, 0.0], [0.0, 0.0, 32.224]], "symbols": ["Al", "As", "Al", "As", "Al", "As", "Al", "As", "Al", "P", "Al", "As", "Al", "As", "Al", "P", "Al", "P", "Al", "As", "Al", "As", "Al", "P", "Al", "P", "Al", "P", "Al", "P", "Al", "P", "Al", "As", "Al", "As", "Al", "As", "Al", "As", "Al", "P", "Al", "As", "Al", "As", "Al", "P", "Al", "P", "Al", "As", "Al", "As", "Al", "P", "Al", "P", "Al", "P", "Al", "P", "Al", "P", "Mg", "S", "Hg", "S", "Mg", "Se", "Hg", "Se", "Mg", "S", "Hg", "S", "Mg", "Se", "Mg", "S", "Mg", "S", "Mg", "S", "Mg", "S", "Mg", "S", "Mg", "S", "Mg", "S", "Mg", "Se", "Mg", "S", "Mg", "S", "Hg", "S", "Mg", "Se", "Hg", "Se", "Mg", "S", "Hg", "S", "Mg", "Se", "Mg", "S", "Mg", "S", "Mg", "S", "Mg", "S", "Mg", "S", "Mg", "S", "Mg", "S", "Mg", "Se", "Mg", "S"], "positions_A": [[7.944, 11.303, 1.037], [7.976, 1.545, 2.938], [2.049, 2.888, 3.021], [2.013, 4.48, 1.182], [7.993, 11.344, 4.885], [7.978, 1.543, 6.829], [2.0, 2.961, 6.879], [2.012, 4.421, 4.924], [7.934, 5.778, 1.09], [7.972, 7.251, 2.947], [2.004, 8.583, 2.983], [2.017, 10.002, 1.003], [7.941, 5.792, 4.846], [7.978, 7.243, 6.829], [2.048, 8.615, 6.813], [2.015, 10.013, 4.889], [4.046, 11.375, 1.023], [4.016, 1.537, 2.919], [5.947, 2.962, 3.003], [5.981, 4.339, 0.986], [3.999, 11.387, 4.83], [4.01, 1.542, 6.82], [5.992, 3.007, 6.816], [5.979, 4.413, 4.894], [4.056, 5.801, 1.107], [4.018, 7.254, 2.98], [5.991, 8.631, 2.973], [5.977, 10.007, 1.052], [4.046, 5.835, 4.91], [4.013, 7.244, 6.839], [5.948, 8.659, 6.863], [5.982, 10.022, 4.908], [7.941, 11.392, 8.802], [7.977, 1.545, 10.766], [2.05, 2.912, 10.774], [2.015, 4.419, 8.841], [7.991, 11.362, 12.714], [7.983, 1.531, 14.662], [2.0, 2.901, 14.61], [2.013, 4.425, 12.702], [7.989, 5.837, 8.846], [7.976, 7.246, 10.758], [2.0, 8.574, 10.816], [2.012, 10.023, 8.827], [7.945, 5.799, 12.648], [7.986, 7.199, 14.641], [2.041, 8.542, 14.577], [2.012, 10.026, 12.718], [4.046, 11.436, 8.84], [4.014, 1.539, 10.76], [5.946, 2.963, 10.827], [5.979, 4.414, 8.834], [3.999, 11.403, 12.663], [4.005, 1.527, 14.647], [5.992, 2.933, 14.598], [5.979, 4.419, 12.728], [4.001, 5.882, 8.804], [4.012, 7.248, 10.754], [5.992, 8.621, 10.767], [5.979, 10.021, 8.826], [4.042, 5.844, 12.682], [4.005, 7.217, 14.608], [5.954, 8.549, 14.577], [5.982, 10.028, 12.707], [7.97, 11.185, 16.611], [7.889, 1.152, 18.684], [2.004, 2.587, 18.562], [2.008, 4.186, 16.536], [7.967, 11.107, 20.699], [7.883, 1.161, 22.844], [2.036, 2.692, 22.867], [2.002, 4.165, 20.677], [7.968, 5.58, 16.627], [7.888, 6.866, 18.703], [2.002, 8.315, 18.692], [2.012, 9.789, 16.547], [7.879, 5.536, 20.733], [7.974, 6.906, 22.867], [1.999, 8.43, 22.829], [2.013, 9.792, 20.798], [4.018, -0.091, 16.634], [4.098, 1.148, 18.725], [5.989, 2.677, 18.659], [5.982, 4.108, 16.62], [4.024, -0.133, 20.793], [4.093, 1.164, 22.866], [5.921, 2.762, 22.829], [5.98, 4.022, 20.718], [4.019, 5.622, 16.547], [4.095, 6.859, 18.653], [5.984, 8.37, 18.655], [5.982, 9.73, 16.592], [4.099, 5.554, 20.695], [4.013, 6.903, 22.846], [5.994, 8.47, 22.834], [5.978, 9.7, 20.713], [7.965, 11.098, 24.984], [7.89, 1.157, 26.985], [2.007, 2.596, 26.95], [2.001, 4.176, 24.939], [7.972, 11.117, 29.009], [7.933, 1.219, 31.151], [2.049, 2.903, 31.449], [1.999, 4.145, 29.061], [7.945, 5.48, 24.986], [7.884, 6.864, 27.002], [2.0, 8.323, 26.963], [2.014, 9.793, 24.854], [7.887, 5.517, 29.036], [7.963, 6.967, 31.174], [1.998, 8.52, 31.14], [2.012, 9.799, 29.07], [4.027, -0.141, 24.936], [4.094, 1.139, 27.008], [5.983, 2.669, 26.964], [5.979, 4.032, 24.927], [4.014, -0.123, 29.104], [4.059, 1.193, 31.21], [5.919, 2.797, 31.135], [5.975, 4.021, 29.008], [4.031, 5.496, 24.979], [4.094, 6.859, 26.996], [5.98, 8.378, 26.984], [5.979, 9.704, 24.938], [4.083, 5.535, 29.033], [4.022, 6.973, 31.18], [5.992, 8.603, 31.201], [5.977, 9.724, 29.028]]}, "run_times": ["r²SCAN+rVV10 relaxation of a strained layer in VASP, 2 runs (32 atoms): 651 to 2,605 s each on 16 vCPUs (AMD EPYC, Intel Xeon).", "r²SCAN and HSE06 levels of a strained layer in VASP, 2 runs (32 atoms): 598 to 1,158 s each on 16 vCPUs (AMD EPYC, Intel Xeon).", "r²SCAN levels of a strained layer, without and with spin–orbit coupling, in VASP, 2 runs (32 atoms): 332 to 390 s each on 16 vCPUs (AMD EPYC).", "r²SCAN relaxation of the superlattice in VASP (128 atoms): 2,000 s on 60 vCPUs (AMD EPYC)."]}